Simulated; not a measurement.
{"formula": "TiPd4Cu", "space_group": "C2/m", "property": "Bader charges", "method": {"name": "r²SCAN, with Bader's analysis of the density", "program": "our DFT code", "known_error": "In our tests on over 100 crystals, our DFT code's and VASP's mean charges of an element differed by 0.01 e in the median, and by about 0.3 e at most, in perchlorates, where our DFT code's match a calculation with all the electrons."}, "notes": ["A Bader charge is not an oxidation state: in a salt it's usually smaller, and in an alloy it also counts how the atoms share the space.", "Our own script averages the atoms' charges, and gives any maximum of the density on a bond between two like atoms of a non-metal or metalloid to those atoms.", "Electrons between the atoms, as in an electride, count as an atom's unless the density has a maximum there."], "values": {"mean_charges_e": {"Ti": 1.59, "Pd": -0.43, "Cu": 0.13}, "mean_basin_volumes_Å3": {"Ti": 9.3, "Pd": 16.4, "Cu": 11.6}}, "structure": {"cell": {"a": 9.186, "b": 3.555, "c": 5.584, "beta": 108.55}, "sites": [["Ti", "2a", 0, 0, 0], ["Pd", "4i", 0.3421, 0, 0.174], ["Pd", "4i", 0.3439, 0, 0.6723], ["Cu", "2c", 0, 0, 0.5]], "relaxed_in": "r²SCAN", "starting_structure": "a calculated one from the Alexandria database"}, "ground_state": {"method": "r²SCAN", "program": "our DFT code", "energy_above_hull_meV_per_atom": 42, "magnetic_order": "none"}, "run_times": {"this_property": ["Our DFT code, r²SCAN single point with Bader charges (6 atoms, 972 k-points): 34 s on 4 vCPUs (AMD EPYC)."]}}